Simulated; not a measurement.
{"formula": "Cs2TlCa2Cl7", "space_group": "I4/mmm", "property": "spin–orbit splittings at the band edges", "method": {"name": "r²SCAN with spin–orbit coupling", "program": "dft", "known_error": "In our tests on 11 semiconductors with no atom heavier than tellurium, r²SCAN's split-off energies were typically 5% under the measured ones (in Carrier and Wei, arXiv:cond-mat/0403409), while its gaps are usually too narrow, and its spin splittings have had only one test against measurement (Sakano et al., arXiv:1205.3005)."}, "notes": ["The bands, and so the gap, were made self-consistent with spin–orbit coupling, with no atom moved.", "The crystal has an inversion, which with time reversal keeps every level twofold, so no band's spins are split.", "The ground state's gap with the coupling is from another run, whose band edges were sought in another way.", "Coordinates of k are in the reciprocal axes of the conventional cell.", "The remaining notes are on the crystal's structure and ground state.", "Without spin–orbit coupling, the gap in r²SCAN+rVV10 of a halide of Tl or Pb is typically about 10% too narrow.", "With spin–orbit coupling a gap in r²SCAN+rVV10 is usually too narrow, so it needn't be nearer the real one than the gap without."], "structure": {"cell": {"a": 5.316, "c": 27.528}, "sites": [["Cs", "4e", 0, 0, 0.1814], ["Tl", "2a", 0, 0, 0], ["Ca", "4e", 0, 0, 0.403], ["Cl", "2b", 0, 0, 0.5], ["Cl", "4e", 0, 0, 0.3053], ["Cl", "8g", 0, 0.5, 0.0917]], "relaxed_in": "r²SCAN+rVV10", "starting_structure": "a calculated one from the Alexandria database"}, "values": {"r²SCAN_gap_without_the_coupling_eV": 5.08, "r²SCAN_gap_with_the_coupling_eV": 4.53, "valence_top_at": "zone-boundary point k = (0.5, 0, 0.5)", "conduction_bottom_at": "zone-boundary point k = (0.5, 0, 0.5)", "valence_spin_splitting_meV": 0, "valence_spin_splitting_coefficient_α_eV_Å": 0, "conduction_spin_splitting_meV": 0, "conduction_spin_splitting_coefficient_α_eV_Å": 0}, "ground_state": {"method": "r²SCAN+rVV10", "program": "dft", "energy_above_hull_meV_per_atom": 44, "magnetic_order": "none"}, "notes_on_the_results": {"notes": ["Without the coupling, neither edge is a threefold level that lies clear of the other bands, so no split-off energy is given."]}, "run_times": {"this_property": ["r²SCAN single point, 2 runs (12 atoms): 10 s (25 k-points) and 11 s (100 k-points) on 4 vCPUs (Intel Xeon).", "r²SCAN single point with band energies, 2 runs (12 atoms, 25 k-points): 10 s (bands at 20 k-points) and 22 s (bands at 30 k-points) on 4 vCPUs.", "r²SCAN+SOC single point with band energies (12 atoms, 25 k-points, with a search for the band edges over many further k-points): 17 s on 16 vCPUs (Intel Xeon).", "Together these used 8.1 vCPU-minutes."]}}